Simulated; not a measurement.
{"formula": "ZnS", "space_group": "P6_3mc", "property": "the band gap in LAK, TASK, mTASK or HLE17, semilocal stand-ins for a hybrid", "method": {"name": "a meta-GGA made for gaps, starting from the crystal as relaxed in r²SCAN", "program": "VASP 6.6.1", "settings": {"functional": "LAK"}, "run_in": "LAK", "in_general": "Each meta-GGA is self-consistent on the ground state's structure and magnetic order, without spin–orbit coupling. In our tests against measured gaps, mean errors for s–p semiconductors and wide-gap insulators were: TASK +0.1 and −0.5 eV, mTASK +0.4 and +0.5, LAK −0.2 and −2.4, HLE17 −0.3 and −1.7, and r²SCAN −0.6 and −2.5. All were low for oxides with empty d shells, and TASK averaged −0.7 in oxides and fluorides. VASP gives the levels, and our own scripts find the band edges. Any check in GPAW calls Libxc through a wrapper of our own for LAK and HLE17, and makes some of its PAW files afresh."}, "structure": {"cell": {"a": 3.806, "c": 6.245}, "sites": [["Zn", "2b", "1/3", "2/3", 0], ["S", "2b", "1/3", "2/3", 0.3743]], "relaxed_in": "r²SCAN", "starting_structure": "a measured one from the Crystallography Open Database"}, "values": {"band_gap_in_LAK_in_eV": 3.26, "excess_of_the_least_direct_gap_over_the_band_gap_in_LAK_in_eV": 0}, "notes_on_the_results": {"notes": ["Band gap in LAK, by VASP, on the structure that r²SCAN gave: 3.26 eV, direct, at Γ.", "Band gap in r²SCAN itself, by our DFT code in the ground state: 2.78 eV, direct, at Γ."]}, "run_times": {"this_calculation": ["VASP, LAK ground state and band-edge search (4 atoms, 144 k-points): 38 s on 16 vCPUs (AMD EPYC)."]}}